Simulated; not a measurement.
{"formula": "IrAsS", "space_group": "Pca2_1", "property": "Mössbauer parameters", "of": {"nucleus": "193Ir"}, "method": {"name": "r²SCAN", "program": "dft", "known_error": "These runs use's own PAW data, which differ from the ground state's."}, "notes": ["Spin–orbit coupling is left out, which can move the gradients at and beside Ir. In our tests it moved some heavy elements' by next to nothing, and Bi's in Bi₂Se₃ by over half.", "The remaining notes are on the crystal's structure and ground state.", "The gap in r²SCAN is typically 20 to 30% too narrow, by our tests."], "structure": {"cell": {"a": 5.811, "b": 5.815, "c": 5.807}, "sites": [["Ir", "4a", 0.0015, 0.2459, 0], ["As", "4a", 0.1167, 0.6336, 0.1162], ["S", "4a", 0.1129, 0.1355, 0.3871]], "relaxed_in": "r²SCAN", "starting_structure": "a calculated one from the Open Quantum Materials Database"}, "values": {"sites": {"Ir": {"isomer_shift_mm_per_s": -0.42, "quadrupole_splitting_mm_per_s": -0.83, "Vzz_1e21_V_per_m2": -5.34, "asymmetry": 0.16, "Vzz_axis": "at 52° to its shortest bond (to S)"}}}, "ground_state": {"method": "r²SCAN", "program": "dft", "energy_above_hull_meV_per_atom": 0, "magnetic_order": "none"}, "notes_on_the_results": {"notes": ["The parameters are for atoms at rest. Velocities are for the γ ray of 73 keV. The splitting has the sign of eQVzz, for the ground level's tabulated quadrupole moment Q of +751 mb (Stone, IAEA, INDC(NDS)-0833, 2021).", "By Löwdin's projections in the DFT code, Ir's d orbitals hold 7.97 electrons, and dxy + dx²−y² − (dxz + dyz)/2 − dz² is −0.14, with z along the axis of Vzz. These counts move charge from anions to cations, so they compare only between sites with like neighbours, and to about 0.03 electron. A positive imbalance makes Vzz more positive, but uneven p orbitals, which aren't counted, often outweigh it.", "The isomer shift is against Ir metal, from the density at the nucleus by a straight line that is fitted to the measured shifts of 7 sites. So few sites make the known error itself unsure, and five of them are complex ions, which we calculated in salts of our own choice."]}, "run_times": {"this_property": ["r²SCAN single point with electric field gradients (12 atoms, 200 k-points): 57 s on 4 vCPUs (Intel Xeon).", "r²SCAN single point (12 atoms, 200 k-points): 30 s on 4 vCPUs (AMD EPYC).", "Together these used 5.8 vCPU-minutes."]}}